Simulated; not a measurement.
{"formula": "YTiIrO6", "space_group": "C2/c", "property": "Bader charges", "method": {"name": "r²SCAN, with Bader's analysis of the density", "program": "our DFT code", "known_error": "In our tests on over 100 crystals, our DFT code's and VASP's mean charges of an element differed by 0.01 e in the median, and by about 0.3 e at most, in perchlorates, where our DFT code's match a calculation with all the electrons."}, "notes": ["A Bader charge is not an oxidation state: in a salt it's usually smaller, and in an alloy it also counts how the atoms share the space.", "Our own script averages the atoms' charges, and gives any maximum of the density on a bond between two like atoms of a non-metal or metalloid to those atoms.", "The values leave out spin–orbit coupling.", "The remaining notes are on the crystal's structure and ground state.", "The magnetic orders were compared without spin–orbit coupling, which is strong on Ir, and can change which is lowest.", "r²SCAN can choose the wrong magnetic order, or give one to a crystal that really has none."], "caution": "The crystal's structure or ground state is in some doubt; see the notes after the results.", "values": {"mean_charges_e": {"Y": 2.34, "Ti": 2.33, "Ir": 2.06, "O": -1.12}, "mean_basin_volumes_Å3": {"Y": 12.8, "Ti": 6.8, "Ir": 11.3, "O": 13.3}}, "structure": {"cell": {"a": 5.071, "b": 8.853, "c": 9.848, "beta": 91.01}, "sites": [["Y", "4a", 0, 0, 0], ["Ti", "4e", 0, 0.3454, 0.25], ["Ir", "4e", 0, 0.6651, 0.25], ["O", "8f", 0.1398, 0.4994, 0.1351], ["O", "8f", 0.1779, 0.1758, 0.6425], ["O", "8f", 0.1813, 0.1772, 0.1437]], "relaxed_in": "r²SCAN", "starting_structure": "a calculated one from the Alexandria database"}, "ground_state": {"method": "r²SCAN", "program": "our DFT code", "energy_above_hull_meV_per_atom": 64, "magnetic_order": "antiferromagnetic"}, "notes_on_the_results": {"notes": ["The remaining notes are on the crystal's structure and ground state.", "The crystal's relaxation began in space group P-31c with 18 atoms in the primitive cell, and didn't keep that symmetry.", "Without a U, the gap in r²SCAN of a compound with moments on an open d shell can be several times too narrow.", "By the formula's charges, its Ir has four 5d electrons, and in an octahedron spin–orbit coupling usually leaves such an ion with no moment (J = 0). So the real crystal may well have no moments on Ir, and no order of them. In our tests K₂OsBr₆ and Ba₂YIrO₆ kept their moments even with the coupling, though both are really non-magnetic (Warzanowski et al., doi:10.1103/PhysRevB.108.125120, 2023; and Hammerath et al., arXiv:1707.06027, 2017)."]}, "run_times": {"this_property": ["Our DFT code, r²SCAN single point with Bader charges (36 atoms, 112 k-points, spin-polarised): 3.0 min on 16 vCPUs (AMD EPYC)."]}}